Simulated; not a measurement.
{"formula": "Ru2TaGe", "space_group": "I4/mmm", "property": "optical response and colour of a metal", "method": {"name": "r²SCAN", "program": "dft", "known_error": "In our tests on 21 metals, its reflectance near 633 nm missed the measured one by 4 percentage points in the median, but by 19 to 28 in copper, TiN and AuAl₂, and in an earlier test by 38 in VN."}, "notes": ["The spectrum is that of independent particles, without local fields or spin–orbit coupling. The free electrons' damping isn't calculated, but taken as 0.1 eV. The transitions between bands are smeared by 0.1 eV, and their lifetimes, which would smooth peaks and dips, are left out.", "A reflectance is a flat surface's at normal incidence, and the colour is that of its mirror reflection in daylight. They and ε are means over polarisations. The film is free-standing and has that mean ε, and the sunlight is AM1.5G. The sphere is far smaller than the wavelength, and a value for a range is a mean over photon energy.", "These are the figures of the magnetic order that is given, and can change much with that order. The plasma energy and colour can be far off if the moments are false.", "The lowest plasmon is taken as the first energy at which ε₁ rises through zero with an ε₂ under 2, or under 5 if that zero is sharp. The strongest peak of energy loss can lie far higher. Over 8 eV ε₁ often grazes zero, so the plasmon can be many eV wide, and another zero could have counted. Its energy hasn't been tested against measurement.", "The remaining notes are on the crystal's structure and ground state.", "The magnetic orders were compared without spin–orbit coupling, which is strong on Ru, and can change which is lowest.", "r²SCAN can give a metal moments that are too large, or that the real one lacks, and can choose the wrong order."], "caution": "The crystal's structure or ground state is in some doubt; see the notes after the results.", "values": {"unscreened_plasma_energy_of_free_electrons_eV": 3.21, "least_unscreened_plasma_energy_over_polarisations_eV": 2.37, "polarisation_of_plasmon_and_onset": "across c", "lowest_plasmon_eV": 22.66, "interband_onset_eV": null, "reflectance_percent": {"450 nm": 53, "550 nm": 50, "633 nm": 47, "650 nm": 47}, "permittivity_at_633_nm": {"ε1": 25, "ε2": 12}, "interband_ε2": {"0.5 eV": 17, "0.75 eV": 14, "1 eV": 13, "1.25 eV": 8.9, "1.5 eV": 6.6, "2 eV": 12, "3 eV": 35, "5 eV": 16}, "colour_CIELAB": {"L*": 76, "a*": -1, "b*": -4, "C*": 4}, "sunlight_absorbed_by_an_opaque_piece_percent": 52, "daylight_through_a_10_nm_film_percent": 20, "width_of_hyperbolic_range_eV": 0.0, "absorption_of_a_small_sphere_in_water_um2_per_um3": {"400 to 700 nm": 3.8, "700 to 1350 nm": 2.9}, "mean_interband_ε2_from_800_to_2500_nm": 11}, "structure": {"cell": {"a": 4.445, "c": 5.963}, "sites": [["Ru", "4d", 0, 0.5, 0.25], ["Ta", "2a", 0, 0, 0], ["Ge", "2b", 0, 0, 0.5]], "relaxed_in": "r²SCAN", "starting_structure": "a calculated one from the Materials Project"}, "ground_state": {"method": "r²SCAN", "program": "dft", "energy_above_hull_meV_per_atom": 77, "magnetic_order": "ferromagnetic", "kind_of_order_is_decided_in_this_method": false}, "notes_on_the_results": {"notes": ["The free electrons' plasma energy is 3.21 eV (3.6 across c and 2.4 along c). The plasmon is given for light polarised across c, where the crystal conducts best. That polarisation's ε₁ first rises through zero at 0.73 eV, but with an ε₂ of 19 that is too damped to count as a plasmon. The lowest zero that is sharp, or has little loss, is the plasmon at 22.66 eV.", "Up to 8 eV, the mean ε₂ of the transitions between bands has a local peak of 40 at 3.2 eV. For light polarised across c, the ε₂ of the transitions between bands is already over 1 at 0.3 eV, the lowest energy that is looked at, so no onset is given. A clear window, in which it stays under 1 just above the plasmon, is looked for only where the plasmon lies under 5 eV.", "At 633 nm, depending on the polarisation, it reflects 46% across c and 50% along c, a contrast of 4 points.", "Between 0.5 and 5 eV, a small sphere of it in water absorbs with its most prominent peak at 1.16 eV, where its cross-section for each volume is 3.9 μm² per μm³ and ε is 9.2 + 13i for the polarisation that absorbs most. By 5 eV that cross-section has risen further, to 34. The sphere's plasmon needs ε₁ near −3.5 and a small ε₂.", "From 3.80 eV to 4.12 eV, ε₁ is negative for one polarisation and positive for another, and that is the widest of several such stretches. But to count as hyperbolic it has to be larger in size than ε₂ in both, and no such range is 0.05 eV wide. Within that stretch it comes nearest at 3.95 eV, where ε is −0.96 + 27i across c and 0.88 + 25i along c.", "The remaining notes are on the crystal's structure and ground state.", "The crystal's relaxation began in space group Fm-3m with 4 atoms in the primitive cell, and didn't keep that symmetry.", "Another structure of this formula, one from OQMD in space group I4/mmm too, with much the same sites, lies 44 meV per atom below the crystal.", "The magnetic order is undecided, since the lowest states are too close to rank with confidence."]}, "run_times": {"this_property": ["r²SCAN single point with independent-particle optics (4 atoms, 15×15×15 k-mesh, 66 bands, k·p interpolation between the k-points, spin-polarised): 2.3 min on 4 vCPUs (AMD EPYC)."]}}